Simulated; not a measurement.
{"formula": "Li2SrIrF8", "space_group": "P-1", "property": "relaxed structure and formation energy", "method": {"name": "r²SCAN", "program": "Our DFT code, and our DFT code for spin–orbit coupling, in r²SCAN's locally collinear form", "known_error": "On oxides and halides in our tests, it missed measured formation enthalpies by 0.07 eV per atom and volumes by 1% on average. Its competing phases and elements may have used any of our builds. Put on one zero, their energies agreed within 0.13 meV per atom in nine of ten, but about one magnetic run in fifty ended in another state."}, "notes": ["A learned potential took the relaxation's first steps, and DFT finished it. No distortion of lower symmetry was looked for, except any that an order of spins or orbitals brings, so the crystal may be unstable against one.", "The values with spin–orbit coupling rest on a further run, with no atom moved and the spins started along c. All the others leave it out. In our tests on six compounds, our DFT code and VASP differed by 0.01 eV per atom on average in the coupling's effect on the formation energy.", "The hull is built from a list of measured and predicted phases of these elements, in the same method. Most of those were relaxed by a learned potential and then loosely by DFT, which in a few left the potential's cell as it was.", "In our tests the cohesive energies of 22 transition metals missed by 0.4 eV per atom on average, and a compound carries its elements' errors in proportion.", "A label such as F1 counts that element's sites, in the structure's order.", "The formation energy is relative to bcc Li, fcc Sr (ferromagnetic in r²SCAN, unlike the real metal; the moments lower that metal by about 8 meV per Sr atom), fcc Ir and F₂ molecules.", "Our list of phases has no other structure of this formula, so none was compared.", "Its gap is called direct or indirect in the zone of the magnetic cell, which is twice as large as the crystal's primitive cell and folds its bands.", "The magnetic orders were compared without spin–orbit coupling, which is strong on Ir, and can change which is lowest.", "r²SCAN can choose the wrong magnetic order, or give one to a crystal that really has none."], "caution": "Some of these results are doubtful; see the notes after them.", "values": {"formation_energy_eV_per_atom": -2.783, "energy_above_hull_meV_per_atom": 76, "cohesive_energy_eV_per_atom": 4.38, "band_gap_eV": 0.89, "gap_is_direct": false, "least_direct_gap_eV": 0.92, "density_g_per_cm3": 4.53, "volume_Å3_per_atom": 13.63, "magnetic_order": "antiferromagnetic", "kind_of_order_is_decided_in_this_method": true, "net_moment_μB_per_formula_unit": 0.0, "formation_energy_with_spin_orbit_eV_per_atom": -2.801, "band_gap_with_spin_orbit_eV": 0.89, "dimensions_of_bonding": 3, "is_polar": false, "nearest_neighbours_Å": {"Li–F": 1.83, "Ir–F": 1.91, "Sr–F": 2.48}, "neighbours": {"Li": "5 F (4 at 1.83 to 1.90 and 1 at 2.73 Å) and 1 Li at 2.57 Å [1 more F at 3.19 Å]", "Sr": "8 F at 2.48 to 2.70 Å", "Ir": "6 F (2 at 1.91, 2 at 1.93 and 2 at 2.00 Å) [IrF₆ octahedron, angles 81 to 99°]", "F1": "2 Li at 1.90 and 2.73 Å, 1 Ir at 2.00 Å and 1 Sr at 2.59 Å", "F2": "1 Ir at 1.93 Å and 1 Sr at 2.50 Å", "F3": "1 Li at 1.85 Å and 1 Ir at 1.91 Å", "F4": "2 Li at 1.83 and 1.89 Å (88° apart) and 2 Sr at 2.48 and 2.70 Å"}, "shortest_distances_of_other_pairs_Å": {"Li–Ir": 3.27, "Li–Sr": 3.56, "Sr–Ir": 3.68}, "lowest_mixture_of_other_formulas": [{"formula": "Li2IrF6", "space_group": "P4_2/mnm", "share_of_atoms": 0.75, "formation_energy_eV_per_atom": -2.399, "structure_is_by_analogy": true}, {"formula": "SrF2", "space_group": "Fm-3m", "share_of_atoms": 0.25, "formation_energy_eV_per_atom": -4.24, "structure_is_from": "the Materials Project"}], "energy_above_that_mixture_meV_per_atom": 76}, "structure": {"cell": {"a": 4.377, "b": 5.417, "c": 7.365, "alpha": 69.88, "beta": 86.23, "gamma": 90.1}, "sites": [["Li", "2i", 0.5062, 0.3925, 0.1851], ["Sr", "1a", 0, 0, 0], ["Ir", "1b", 0, 0, 0.5], ["F", "2i", 0.1007, 0.7502, 0.7595], ["F", "2i", 0.1493, 0.8015, 0.3412], ["F", "2i", 0.3567, 0.2264, 0.4396], ["F", "2i", 0.4724, 0.2644, 0.9788]], "relaxed_in": "r²SCAN", "before_relaxation": {"source": "a calculated one from the Alexandria database", "space_group": "P-1", "cell": {"a": 4.672, "b": 5.058, "c": 7.17, "alpha": 83.23, "beta": 85.06, "gamma": 82.88}, "sites": [["Li", "2i", 0.4644, 0.4617, 0.2102], ["Sr", "1a", 0, 0, 0], ["Ir", "1b", 0, 0, 0.5], ["F", "2i", 0.1827, 0.7744, 0.7158], ["F", "2i", 0.1939, 0.781, 0.3026], ["F", "2i", 0.292, 0.2443, 0.4602], ["F", "2i", 0.3649, 0.294, 0.9963]]}}, "notes_on_the_results": {"notes": ["The crystal's relaxation moved far from the starting structure.", "Through its 5 F, Li shares edges with 1 Li, 2 Sr and 1 Ir, and corners with 2 Li (Li–F–Li 141°), 2 Sr and 1 Ir. Through its 8 F, Sr shares edges with 4 Li, 2 Sr and 2 Ir, and corners with 4 Li. Through its 6 F, Ir shares edges with 2 Li and 2 Sr, and corners with 2 Li.", "Without a U, the gap in r²SCAN of a compound with moments on an open d shell can be several times too narrow.", "Spin–orbit coupling takes its largest spin moment from 0.50 to 0.31 μB.", "The two runs' gaps are 0.92 eV with the coupling and 0.92 eV without it, and the gap that is given adds that change to the ground state's own. The spins' common axis was held where it started, and another may be lower in energy.", "With spin–orbit coupling, Ir's spin density can point many ways within each atom, and r²SCAN has no unique form for that. The run with it takes the locally collinear form, which follows the spin's direction at each point. The gap and Ir's spin can depend strongly on that choice, and on the code. The projected form, which is our DFT code's default and takes only the spin along one axis, tends to give narrower gaps, and the multicollinear form wider ones. None is known to be the most accurate. We haven't tested this form's energies or densities of states against another code."]}, "run_times": {"relaxation_and_ground_state": ["The learned potential PET-MAD, first guess at the structure, which DFT may not use (12 atoms): 13 s on 4 vCPUs (Intel Xeon).", "Our DFT code, r²SCAN single point, 2 runs (12 atoms): 18 s (140 k-points, light settings) and 26 s (72 k-points, spin-polarised) on 4 vCPUs (Intel Xeon).", "Our DFT code, r²SCAN single point, 22 runs (spin-polarised): from 8 s (12 atoms, 144 k-points, light settings) to 41 s (24 atoms, 150 k-points) on 16 vCPUs (Intel Xeon), summing to 7.2 min.", "Our DFT code, r²SCAN relaxation, 4 runs (spin-polarised): from 13 s (12 atoms, 140 k-points, 2 steps) to 85 s (24 atoms, 64 k-points, 14 steps) on 16 vCPUs (Intel Xeon), summing to 2.7 min.", "Our DFT code, r²SCAN single point with band energies, 2 runs (24 atoms, 150 k-points, spin-polarised): 84 s (bands at 89 k-points) and 90 s (bands at 240 k-points) on 16 vCPUs (Intel Xeon).", "Our DFT code, r²SCAN single point with band energies (24 atoms, 48 k-points, bands at 12 k-points, spin-polarised): 17 s on 16 vCPUs (Intel Xeon).", "Our DFT code, r²SCAN+SOC single point with band energies (24 atoms, 48 k-points, bands at 12 k-points, with a search for the band edges over many further k-points): 1.9 min on 16 vCPUs (Intel Xeon).", "Together these used 4.1 vCPU-hours."]}}